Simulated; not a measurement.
{"formula": "CuAgZn4", "space_group": "P4/mmm", "property": "Bader charges", "method": {"name": "r²SCAN, with Bader's analysis of the density", "program": "our DFT code", "known_error": "In our tests on over 100 crystals, our DFT code's and VASP's mean charges of an element differed by 0.01 e in the median, and by about 0.3 e at most, in perchlorates, where our DFT code's match a calculation with all the electrons."}, "notes": ["Sites are numbered by element in the order of the structure's list, and are given only where an element's atoms differ by 0.05 e or more.", "A Bader charge is not an oxidation state: in a salt it's usually smaller, and in an alloy it also counts how the atoms share the space.", "Our own script averages the atoms' charges, and gives any maximum of the density on a bond between two like atoms of a non-metal or metalloid to those atoms.", "Electrons between the atoms, as in an electride, count as an atom's unless the density has a maximum there."], "caution": "The crystal's structure or ground state is in some doubt; see the notes after the results.", "values": {"mean_charges_e": {"Cu": -0.17, "Ag": -0.26, "Zn": 0.11}, "charges_of_unlike_sites_e": {"Zn1": 0.14, "Zn2": 0.08}, "mean_basin_volumes_Å3": {"Cu": 12.8, "Ag": 17.6, "Zn": 13.4}}, "structure": {"cell": {"a": 2.976, "c": 9.463}, "sites": [["Cu", "1a", 0, 0, 0], ["Ag", "1d", 0.5, 0.5, 0.5], ["Zn", "2g", 0, 0, 0.3142], ["Zn", "2h", 0.5, 0.5, 0.1486]], "relaxed_in": "r²SCAN", "starting_structure": "a calculated one from the Alexandria database"}, "ground_state": {"method": "r²SCAN", "program": "our DFT code", "energy_above_hull_meV_per_atom": 37, "magnetic_order": "none"}, "notes_on_the_results": {"notes": ["The remaining notes are on the crystal's structure and ground state.", "The crystal's relaxation moved far from the starting structure."]}, "run_times": {"this_property": ["Our DFT code, r²SCAN single point with Bader charges (6 atoms, 1,152 k-points): 16 s on 4 vCPUs (AMD EPYC)."]}}